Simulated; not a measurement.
{"formula": "Sc2ZrPd4Ge4", "space_group": "Immm", "property": "Bader charges", "method": {"name": "r²SCAN, with Bader's analysis of the density", "program": "our DFT code", "known_error": "In our tests on over 100 crystals, our DFT code's and VASP's mean charges of an element differed by 0.01 e in the median, and by about 0.3 e at most, in perchlorates, where our DFT code's match a calculation with all the electrons."}, "notes": ["Sites are numbered by element in the order of the structure's list, and are given only where an element's atoms differ by 0.05 e or more.", "A Bader charge is not an oxidation state: in a salt it's usually smaller, and in an alloy it also counts how the atoms share the space.", "Our own script averages the atoms' charges, and gives any maximum of the density on a bond between two like atoms of a non-metal or metalloid to those atoms.", "Electrons between the atoms, as in an electride, count as an atom's unless the density has a maximum there."], "values": {"mean_charges_e": {"Sc": 1.61, "Zr": 1.59, "Pd": -0.71, "Ge": -0.49}, "charges_of_unlike_sites_e": {"Ge1": -0.94, "Ge2": -0.05}, "mean_basin_volumes_Å3": {"Sc": 11.1, "Zr": 16.1, "Pd": 18.6, "Ge": 18.6}}, "structure": {"cell": {"a": 4.003, "b": 6.941, "c": 13.458}, "sites": [["Sc", "4i", 0, 0, 0.3766], ["Zr", "2b", 0, 0.5, 0.5], ["Pd", "8l", 0, 0.2032, 0.1753], ["Ge", "4g", 0, 0.3059, 0], ["Ge", "4j", 0.5, 0, 0.2169]], "relaxed_in": "r²SCAN", "starting_structure": "a calculated one from the Open Quantum Materials Database"}, "ground_state": {"method": "r²SCAN", "program": "our DFT code", "energy_above_hull_meV_per_atom": 24, "magnetic_order": "none"}, "run_times": {"this_property": ["Our DFT code, r²SCAN single point with Bader charges (11 atoms, 480 k-points): 48 s on 4 vCPUs (AMD EPYC)."]}}